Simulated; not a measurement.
{"material": "YPb₃ on ZnO(10-10)", "family": "contacts to zinc oxide and gallium oxide", "design": {"semiconductor": "ZnO", "face": "(10-10)", "contact": "YPb3"}, "name": "YPb₃ on ZnO(10-10)", "semiconductor": "ZnO", "semiconductor_face": "(10-10)", "contact": "YPb3", "contact_structure": "relaxed from COD 1522335", "contact_space_group": "Pm-3m", "spin": "none, so any magnetic order is left out", "terminating_element": null, "segregated_element": null, "method": "Periodic cells of alternating semiconductor and contact, each with two interfaces and its own orientation of the contact, which takes the strain. The learned potential PET-MAD chose each cell's endings and arrangement. Our DFT code then relaxed all but the semiconductor's middle in r²SCAN (PAW, 480 eV). A barrier joins r²SCAN's Fermi level to the bulk's HSE06 band edges through the electrostatic potential in that middle, with spin–orbit coupling in the valence edge. It and the interface energy are means of the cell's two interfaces. The interface energy is against the bulk semiconductor and the strained contact, whose strain energy is the learned potential's, at the chemical potentials given, which are in the middle of any range that is left free, and against the pure element for any added atoms. That with no reservoir has each cell at the potentials that favour it least, of those that the two crystals allow. A relaxation has settled once its forces are under 0.12 eV/Å and the next step promises under 0.03 eV, or once they are under 0.35 eV/Å and two steps have gained under 0.03 eV.", "check_against_measurements": {"summary": "This method failed its comparison with measurements on such contacts. Against published electron barriers of 28 contacts on ZnO and β-Ga₂O₃, it was 0.57 eV off (root mean square), and 0.28 eV too low on average. The difference between two contacts was 0.75 eV off, which is worse than the 0.25 eV of predicting none, as it makes barriers vary with the metal far more than measured ones do. Compounds and interface energies are unchecked. That comparison came before the search was made to favour stoichiometric faces, and a rerun of most of its cases was still worse than predicting none. The calculated gaps of ZnO and β-Ga₂O₃ are only 2.50 and 4.19 eV, against a measured 3.35 (as quoted in Allen's thesis, University of Canterbury, 2008) and 4.88 (as quoted by Mock et al., Physical Review B 96, 245205, 2017), so hole barriers are probably too low. So these values are this method's, and aren't known to be a real contact's.", "properties": {}}, "notes": ["every interface is clean and at 0 K; the search lets the outer 3 to 4 Å of each crystal mix, which for a reactive metal can take up most or all of the contact, as that may be only 11 Å thick", "the search is short and can miss the lowest arrangement, and the barriers have no image lowering or band bending", "the k-mesh is shifted to leave out the zone's centre, so states at a band's very edge aren't sampled; a negative barrier means that the Fermi level lies in the band, and its size is rough", "VASP supplied the band edges' small steps from the k-mesh to the true extrema, and the spin–orbit shift", "in choosing the cells, any more or less O than a stoichiometric face has was priced at whichever end of the semiconductor's range of chemical potentials favours it least"], "caution": "Some of these results are doubtful; see the notes after them.", "electron_barrier_eV": -0.43, "hole_barrier_eV": 2.92, "hse06_band_gap_eV": 2.5, "interface_energy_J_per_m2": -2.47, "interface_energy_with_no_reservoir_J_per_m2": -0.89, "values_are": "means over the cells", "cells_without_a_result": 0, "barrier_standard_error_eV": 0.27, "barrier_standard_error_is": "from the 0.27 eV by which such a contact's cells usually scatter", "chemical_potentials_against_the_elements_eV": {"Zn": -1.64, "O": -1.64, "Y": -0.75, "Pb": -0.25}, "cells": [{"contact_face": "(100)", "contact_strains_percent": [1.4, -5.8], "area_angstrom2": 67.7, "formula": "O66Pb28Y14Zn60", "electron_barrier_eV": -0.43, "hole_barrier_eV": 2.92, "interface_energy_J_per_m2": -2.47, "rough_electron_barriers_at_the_semiconductors_upper_and_lower_faces_from_the_field_in_its_middle_eV": [-0.26, -0.59], "k_mesh": [4, 4, 1], "largest_force_eV_per_angstrom": 0.085, "relaxation_settled": true, "thickest_mixed_layer_angstrom": 2.9, "contact_atoms": 42, "contact_atoms_over_3.6_angstrom_from_the_semiconductors": 26, "structure_from_the_learned_potential": {"lattice_angstrom": [[-6.478, 0.0, 0.0], [-3.239, -10.451, 0.0], [1.644, -2.744, 40.939]], "species": ["Pb", "Pb", "Pb", "Pb", "Pb", "Pb", "Zn", "Pb", "Y", "O", "Y", "O", "Y", "Y", "O", "Zn", "O", "O", "O", "Zn", "O", "O", "Zn", "O", "Zn", "Zn", "Zn", "O", "O", "Zn", "O", "Zn", "O", "Zn", "O", "O", "O", "O", "Zn", "Zn", "Zn", "Zn", "Zn", "O", "Zn", "O", "Zn", "O", "Zn", "O", "Zn", "O", "Zn", "O", "Zn", "O", "Zn", "O", "Zn", "O", "Zn", "O", "Zn", "O", "Zn", "O", "Zn", "O", "Zn", "O", "Zn", "O", "Zn", "O", "Zn", "O", "Zn", "O", "Zn", "O", "Zn", "O", "Zn", "O", "Zn", "O", "Zn", "O", "Zn", "O", "Zn", "O", "Zn", "O", "Zn", "O", "Zn", "O", "Zn", "O", "Zn", "O", "Zn", "O", "Zn", "O", "Zn", "Zn", "Zn", "Zn", "O", "O", "O", "O", "Zn", "O", "O", "Zn", "Zn", "O", "Zn", "O", "O", "Zn", "Zn", "Zn", "O", "O", "O", "Zn", "Zn", "O", "O", "O", "Y", "Zn", "Y", "O", "O", "Y", "Y", "Pb", "Pb", "Pb", "Pb", "Pb", "Pb", "Pb", "Pb", "Pb", "Y", "Y", "Y", "Pb", "Pb", "Pb", "Pb", "Pb", "Pb", "Pb", "Pb", "Pb", "Y", "Y", "Y", "Pb", "Pb", "Pb"], "cartesian_positions_angstrom": [[-3.32, -9.055, -15.207], [-3.386, -5.803, -15.188], [-3.485, -1.742, -14.971], [-6.556, -8.945, -15.039], [-0.236, -1.944, -15.18], [-6.59, -5.685, -15.039], [-1.861, -3.816, -13.656], [-4.728, -4.126, -12.862], [-6.609, -1.424, -11.9], [-8.502, -10.13, -11.957], [-3.398, -8.505, -11.939], [-4.721, -10.205, -11.834], [-3.442, -0.393, -11.092], [-1.571, -4.934, -10.8], [-1.581, -2.497, -10.401], [-4.842, -5.406, -10.523], [-8.226, -7.19, -10.564], [-4.89, -2.045, -10.349], [-4.713, -7.42, -10.346], [-6.5, -7.867, -9.521], [-6.383, -4.747, -9.4], [-3.23, -4.83, -9.342], [-3.317, -2.82, -9.338], [-6.643, -9.769, -9.319], [-6.385, -2.742, -9.245], [-3.124, -7.261, -9.218], [-3.261, -0.047, -7.563], [-6.489, -7.267, -7.603], [-3.244, -2.057, -7.549], [-6.466, -5.308, -7.479], [-6.475, -2.026, -7.461], [-3.237, -5.223, -7.336], [-3.227, -7.232, -7.366], [-6.484, -0.144, -7.075], [-4.908, -9.86, -6.563], [-8.073, -9.858, -6.53], [-1.579, -4.623, -6.55], [-4.884, -4.622, -6.539], [-4.918, -7.873, -6.557], [-1.652, -2.656, -6.526], [-8.029, -7.878, -6.526], [-4.826, -2.656, -6.505], [-1.614, -5.236, -4.632], [-8.09, -7.215, -4.696], [-4.864, -5.248, -4.626], [-4.865, -7.227, -4.713], [-8.084, -10.455, -4.606], [-4.858, -1.976, -4.694], [-4.873, -10.451, -4.62], [-1.619, -1.976, -4.706], [-3.239, -7.831, -3.74], [-3.239, -9.811, -3.74], [-6.478, -7.831, -3.74], [-6.478, -9.811, -3.74], [-6.478, -2.605, -3.74], [-6.478, -4.585, -3.74], [-3.239, -2.605, -3.74], [-3.239, -4.585, -3.74], [-6.478, -5.218, -1.87], [-6.478, -7.198, -1.87], [-3.239, -5.218, -1.87], [-3.239, -7.198, -1.87], [-6.478, -10.444, -1.87], [-3.239, -1.973, -1.87], [-3.239, -10.444, -1.87], [-6.478, -1.973, -1.87], [-8.097, -7.831, -0.935], [-8.097, -9.811, -0.935], [-4.858, -7.831, -0.935], [-4.858, -9.811, -0.935], [-4.858, -2.605, -0.935], [-4.858, -4.585, -0.935], [-1.619, -2.605, -0.935], [-1.619, -4.585, -0.935], [-4.858, -5.218, 0.935], [-4.858, -7.198, 0.935], [-1.619, -5.218, 0.935], [-8.097, -7.198, 0.935], [-4.858, -10.444, 0.935], [-1.619, -1.973, 0.935], [-8.097, -10.444, 0.935], [-4.858, -1.973, 0.935], [-6.478, -7.831, 1.87], [-6.478, -9.811, 1.87], [-3.239, -7.831, 1.87], [-3.239, -9.811, 1.87], [-3.239, -2.605, 1.87], [-3.239, -4.585, 1.87], [-6.478, -2.605, 1.87], [-6.478, -4.585, 1.87], [-3.239, -5.218, 3.74], [-3.239, -7.198, 3.74], [-6.478, -5.218, 3.74], [-6.478, -7.198, 3.74], [-3.239, -10.444, 3.74], [-6.478, -1.973, 3.74], [-6.478, -10.444, 3.74], [-3.239, -1.973, 3.74], [-4.852, -7.845, 4.618], [-4.856, -9.824, 4.689], [-8.102, -7.831, 4.625], [-8.098, -9.808, 4.664], [-1.622, -2.615, 4.651], [-1.628, -4.595, 4.726], [-4.856, -2.627, 4.631], [-4.853, -4.603, 4.719], [-4.866, -0.05, 6.472], [-1.595, -0.044, 6.516], [-4.824, -5.234, 6.564], [-1.675, -5.222, 6.577], [-4.82, -7.207, 6.503], [-8.117, -7.196, 6.509], [-4.839, -2.023, 6.538], [-1.634, -2.026, 6.578], [-6.469, -7.899, 7.259], [-6.488, -9.872, 7.412], [-3.211, -9.831, 7.463], [-3.232, -7.845, 7.422], [-6.458, -2.632, 7.425], [-6.484, -4.606, 7.488], [-3.256, -2.681, 7.472], [-3.262, -4.656, 7.706], [-6.434, -7.311, 9.122], [-3.264, -0.004, 9.238], [-6.456, -5.294, 9.249], [-6.387, 0.013, 9.297], [-6.379, -2.009, 9.324], [-3.293, -2.033, 9.381], [-3.176, -7.248, 9.362], [-3.291, -5.239, 9.618], [-8.006, -7.84, 10.099], [-4.845, -10.069, 10.193], [-8.049, -9.838, 10.375], [-1.511, -4.64, 10.539], [-1.556, -2.393, 10.612], [-4.819, -2.228, 10.601], [-4.895, -7.883, 10.597], [-5.075, -5.412, 10.673], [-6.865, -7.644, 11.841], [-6.693, -5.479, 12.238], [-7.724, -9.556, 12.568], [-4.566, -10.39, 13.021], [-5.823, -2.376, 13.089], [-3.403, -6.825, 13.374], [-1.753, -4.769, 15.451], [-5.011, -4.81, 15.455], [-5.03, -8.268, 15.701], [-8.201, -8.276, 15.685], [-4.92, -1.115, 15.8], [-1.732, -1.244, 15.882], [-6.679, -6.515, 18.306], [-3.327, -3.18, 18.154], [-3.296, -9.797, 18.415], [-3.422, -6.466, 18.109], [-6.554, -3.085, 18.143], [-6.52, -9.974, 18.349], [-8.173, -8.152, 20.858], [-5.008, -4.826, 20.782], [-1.705, -1.351, 20.649], [-1.747, -4.805, 20.798], [-4.932, -1.354, 20.624], [-4.95, -8.157, 20.845], [-6.62, -6.518, 23.424], [-3.434, -3.036, 23.115], [-3.246, -10.092, 23.062], [-3.372, -6.548, 23.488], [-6.678, -3.015, 23.365], [-6.473, -10.102, 23.24]]}, "structure_relaxed_in_r2scan": {"lattice_angstrom": [[-6.478, 0.0, 0.0], [-3.239, -10.451, 0.0], [1.692, -2.748, 40.879]], "species": ["Pb", "Pb", "Pb", "Pb", "Pb", "Pb", "Zn", "Pb", "Y", "O", "Y", "O", "Y", "Y", "O", "Zn", "O", "O", "O", "Zn", "O", "O", "Zn", "O", "Zn", "Zn", "Zn", "O", "O", "Zn", "O", "Zn", "O", "Zn", "O", "O", "O", "O", "Zn", "Zn", "Zn", "Zn", "Zn", "O", "Zn", "O", "Zn", "O", "Zn", "O", "Zn", "O", "Zn", "O", "Zn", "O", "Zn", "O", "Zn", "O", "Zn", "O", "Zn", "O", "Zn", "O", "Zn", "O", "Zn", "O", "Zn", "O", "Zn", "O", "Zn", "O", "Zn", "O", "Zn", "O", "Zn", "O", "Zn", "O", "Zn", "O", "Zn", "O", "Zn", "O", "Zn", "O", "Zn", "O", "Zn", "O", "Zn", "O", "Zn", "O", "Zn", "O", "Zn", "O", "Zn", "O", "Zn", "Zn", "Zn", "Zn", "O", "O", "O", "O", "Zn", "O", "O", "Zn", "Zn", "O", "Zn", "O", "O", "Zn", "Zn", "Zn", "O", "O", "O", "Zn", "Zn", "O", "O", "O", "Y", "Zn", "Y", "O", "O", "Y", "Y", "Pb", "Pb", "Pb", "Pb", "Pb", "Pb", "Pb", "Pb", "Pb", "Y", "Y", "Y", "Pb", "Pb", "Pb", "Pb", "Pb", "Pb", "Pb", "Pb", "Pb", "Y", "Y", "Y", "Pb", "Pb", "Pb"], "cartesian_positions_angstrom": [[-3.38, -9.05, -15.176], [-3.304, -5.862, -15.042], [-3.495, -1.846, -15.064], [-6.625, -9.009, -15.072], [-0.272, -1.892, -15.22], [-6.564, -5.744, -14.96], [-1.788, -3.772, -13.721], [-4.74, -4.103, -12.908], [-6.602, -1.401, -11.906], [-8.502, -10.121, -11.947], [-3.401, -8.496, -11.947], [-4.715, -10.195, -11.815], [-3.44, -0.383, -11.089], [-1.571, -4.935, -10.822], [-1.587, -2.5, -10.431], [-4.827, -5.396, -10.544], [-8.207, -7.179, -10.566], [-4.887, -2.022, -10.343], [-4.71, -7.412, -10.349], [-6.497, -7.859, -9.535], [-6.385, -4.738, -9.423], [-3.218, -4.831, -9.347], [-3.328, -2.83, -9.356], [-6.649, -9.759, -9.322], [-6.39, -2.736, -9.263], [-3.121, -7.262, -9.233], [-3.261, -0.051, -7.577], [-6.489, -7.25, -7.604], [-3.244, -2.06, -7.559], [-6.464, -5.294, -7.506], [-6.476, -2.014, -7.479], [-3.233, -5.212, -7.35], [-3.224, -7.224, -7.373], [-6.479, -0.122, -7.135], [-4.903, -9.855, -6.571], [-8.073, -9.854, -6.534], [-1.574, -4.612, -6.551], [-4.884, -4.613, -6.542], [-4.918, -7.868, -6.567], [-1.648, -2.645, -6.535], [-8.028, -7.872, -6.531], [-4.833, -2.645, -6.516], [-1.613, -5.232, -4.649], [-8.09, -7.211, -4.689], [-4.864, -5.243, -4.644], [-4.865, -7.223, -4.708], [-8.084, -10.453, -4.623], [-4.858, -1.976, -4.689], [-4.874, -10.446, -4.64], [-1.62, -1.974, -4.699], [-3.239, -7.831, -3.74], [-3.239, -9.811, -3.74], [-6.478, -7.831, -3.74], [-6.478, -9.811, -3.74], [-6.478, -2.605, -3.74], [-6.478, -4.585, -3.74], [-3.239, -2.605, -3.74], [-3.239, -4.585, -3.74], [-6.478, -5.218, -1.87], [-6.478, -7.198, -1.87], [-3.239, -5.218, -1.87], [-3.239, -7.198, -1.87], [-6.478, -10.444, -1.87], [-3.239, -1.973, -1.87], [-3.239, -10.444, -1.87], [-6.478, -1.973, -1.87], [-8.097, -7.831, -0.935], [-8.097, -9.811, -0.935], [-4.858, -7.831, -0.935], [-4.858, -9.811, -0.935], [-4.858, -2.605, -0.935], [-4.858, -4.585, -0.935], [-1.619, -2.605, -0.935], [-1.619, -4.585, -0.935], [-4.858, -5.218, 0.935], [-4.858, -7.198, 0.935], [-1.619, -5.218, 0.935], [-8.097, -7.198, 0.935], [-4.858, -10.444, 0.935], [-1.619, -1.973, 0.935], [-8.097, -10.444, 0.935], [-4.858, -1.973, 0.935], [-6.478, -7.831, 1.87], [-6.478, -9.811, 1.87], [-3.239, -7.831, 1.87], [-3.239, -9.811, 1.87], [-3.239, -2.605, 1.87], [-3.239, -4.585, 1.87], [-6.478, -2.605, 1.87], [-6.478, -4.585, 1.87], [-3.239, -5.218, 3.74], [-3.239, -7.198, 3.74], [-6.478, -5.218, 3.74], [-6.478, -7.198, 3.74], [-3.239, -10.444, 3.74], [-6.478, -1.973, 3.74], [-6.478, -10.444, 3.74], [-3.239, -1.973, 3.74], [-4.851, -7.843, 4.634], [-4.856, -9.824, 4.685], [-8.103, -7.83, 4.636], [-8.098, -9.809, 4.659], [-1.621, -2.615, 4.667], [-1.628, -4.596, 4.721], [-4.857, -2.626, 4.648], [-4.853, -4.603, 4.715], [-4.872, -0.05, 6.479], [-1.599, -0.043, 6.527], [-4.83, -5.231, 6.578], [-1.68, -5.218, 6.59], [-4.82, -7.205, 6.507], [-8.12, -7.192, 6.505], [-4.853, -2.024, 6.544], [-1.638, -2.024, 6.577], [-6.473, -7.899, 7.275], [-6.495, -9.871, 7.409], [-3.213, -9.828, 7.464], [-3.228, -7.839, 7.446], [-6.47, -2.626, 7.466], [-6.488, -4.602, 7.497], [-3.262, -2.68, 7.49], [-3.267, -4.655, 7.712], [-6.453, -7.304, 9.12], [-3.281, -0.008, 9.247], [-6.481, -5.287, 9.268], [-6.399, 0.008, 9.309], [-6.444, -2.004, 9.356], [-3.307, -2.023, 9.375], [-3.166, -7.237, 9.365], [-3.299, -5.236, 9.649], [-8.009, -7.841, 10.134], [-4.859, -10.046, 10.175], [-8.061, -9.837, 10.376], [-1.528, -4.627, 10.554], [-1.614, -2.363, 10.698], [-4.85, -2.28, 10.583], [-4.898, -7.87, 10.591], [-5.088, -5.438, 10.675], [-6.847, -7.67, 11.836], [-6.702, -5.5, 12.251], [-7.685, -9.614, 12.574], [-4.493, -10.352, 13.066], [-5.76, -2.422, 13.1], [-3.394, -6.799, 13.427], [-1.754, -4.776, 15.429], [-4.988, -4.745, 15.474], [-5.029, -8.337, 15.686], [-8.202, -8.274, 15.7], [-4.95, -1.138, 15.874], [-1.742, -1.305, 15.862], [-6.705, -6.466, 18.308], [-3.296, -3.219, 18.206], [-3.289, -9.783, 18.371], [-3.432, -6.484, 18.079], [-6.531, -3.017, 18.129], [-6.508, -10.009, 18.28], [-8.16, -8.166, 20.795], [-5.012, -4.82, 20.778], [-1.7, -1.313, 20.612], [-1.748, -4.814, 20.797], [-4.948, -1.284, 20.625], [-4.961, -8.174, 20.788], [-6.597, -6.607, 23.38], [-3.448, -3.007, 23.084], [-3.273, -9.939, 23.161], [-3.347, -6.506, 23.383], [-6.678, -2.955, 23.316], [-6.489, -10.116, 23.257]]}}], "notes_on_the_results": {"notes": ["in cell 1 one or more of the contact's atoms have at least four O neighbours, as in their oxide, which the mixed layer's thickness can miss; the barrier is that of this reacted interface", "in cell 1 the two interfaces together hold much more O than the semiconductor's formula gives, as the search could add and remove atoms; a real contact with less O to draw on could have another barrier", "at electron barriers under 0.37 eV the Fermi level is inside r²SCAN's own conduction band, whose electrons may hold the barrier up", "in its cell the two crystals have mixed, so the interface isn't abrupt: the barrier there is that of the mixed layer found, and not of the contact's own crystal and face, and the interface energy includes the heat of that reaction, as far as this thin cell and short search let it go", "the search could add or remove atoms at the chemical potentials given, as if from a reservoir, and the interface energy includes what that gained; had the two crystals been their only source, with pure elements left over, the same cells would give −0.89 J/m², or less if those elements reacted in turn"]}, "run_times": ["structure search with the learned potential PET-MAD (168 atoms): 717 s on 16 vCPUs (AMD EPYC).", "r²SCAN relaxation in our DFT code (168 atoms): 149 s on 16 vCPUs (Intel Xeon).", "r²SCAN single point in our DFT code (168 atoms): 1,754 s on 16 vCPUs (Intel Xeon)."]}